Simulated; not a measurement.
{"material": "amorphous Hf₅₆Al₄₄ oxide", "nominal_atomic_percent": {"Al": 15.83, "Hf": 20.14, "O": 64.03}, "how_its_cells_were_made": "The learned potential PET-MAD-S 1.6 cooled 6 melts of about 101 atoms (starting temperature 4000 to 4400 K) at 89 to 97 K/ps, with its pressure corrected to DFT's, to 45% of their starting temperature, and then to 300 K in a few ps. VASP, in r²SCAN+rVV10 without spin, then relaxed each glass's atoms and volume at 0 K. Springs kept the hot anions from pairing. So fast a quench leaves more disorder than a real glass has, and the composition may really crystallise or unmix.", "cell": "Number 2 of 6. One cell's values scatter about the glass's.", "atoms_in_the_cell": {"Al": 16, "Hf": 20, "O": 64}, "structure": {"method": "A learned potential's quench, last relaxed in r²SCAN+rVV10 by our DFT code.", "cubic_cell_side_angstrom": 10.491, "positions_angstrom": {"Al": [[6.21, 1.43, 7.7], [4.05, 2.97, 8.56], [7.75, 2.79, 2.96], [6.15, 1.52, 4.97], [5.51, 6.81, 3.96], [1.41, 1.85, 9.55], [8.13, 7.11, 7.39], [3.59, 5.03, 3.11], [8.06, 0.37, 9.33], [6.52, 2.22, 0.31], [2.74, 4.59, 0.41], [6.55, 9.12, 5.77], [0.84, 4.78, 8.54], [3.44, 8.17, 5.08], [9.55, 7.83, 4.84], [5.81, 8.7, 8.81]], "Hf": [[6.16, 4.93, 9.25], [1.49, 7.52, 2.0], [6.7, 9.78, 1.92], [2.86, 0.02, 7.55], [9.81, 10.47, 1.27], [3.91, 5.35, 6.12], [1.78, 10.3, 3.73], [10.18, 9.16, 7.91], [1.09, 2.66, 2.28], [9.0, 7.12, 0.12], [3.78, 10.03, 0.38], [5.18, 6.86, 0.93], [9.5, 3.94, 0.19], [4.48, 1.86, 2.66], [9.74, 2.07, 7.34], [9.25, 0.3, 4.61], [3.01, 7.41, 8.81], [9.41, 5.24, 3.34], [7.46, 4.41, 5.87], [1.41, 3.24, 5.33]], "O": [[6.93, 6.37, 0.02], [8.41, 0.02, 2.74], [0.11, 3.12, 8.98], [2.14, 5.69, 9.37], [5.27, 0.84, 0.84], [9.26, 0.05, 6.81], [0.17, 9.31, 4.66], [5.78, 0.33, 3.44], [0.54, 4.07, 3.78], [3.23, 8.03, 0.44], [8.45, 8.83, 1.01], [0.97, 4.16, 0.89], [5.79, 5.64, 5.4], [6.19, 0.29, 6.21], [8.58, 6.27, 4.91], [9.34, 3.77, 6.41], [8.71, 8.02, 8.82], [9.84, 5.47, 9.32], [4.16, 1.57, 7.5], [2.29, 1.88, 3.98], [4.99, 2.62, 4.34], [3.69, 6.5, 4.33], [6.51, 10.37, 8.75], [7.53, 3.72, 10.28], [0.5, 1.62, 0.58], [5.22, 5.61, 2.62], [9.3, 3.11, 2.12], [2.82, 9.83, 5.64], [6.31, 2.74, 1.98], [0.41, 7.5, 0.35], [2.59, 0.51, 9.7], [0.01, 7.01, 3.4], [7.7, 4.29, 3.84], [3.21, 7.15, 6.73], [6.47, 2.8, 6.48], [4.57, 4.49, 7.83], [8.01, 1.79, 8.29], [3.05, 4.25, 4.69], [3.18, 3.44, 2.01], [5.68, 8.87, 0.22], [5.64, 2.61, 9.26], [7.41, 5.52, 7.66], [9.06, 5.57, 1.43], [0.9, 9.47, 1.91], [7.82, 0.97, 0.46], [2.7, 3.13, 9.65], [4.12, 9.3, 8.57], [2.65, 8.51, 3.46], [5.22, 8.32, 4.99], [1.18, 1.21, 7.81], [1.62, 8.82, 8.16], [3.08, 0.38, 2.1], [9.7, 7.63, 6.64], [0.1, 1.7, 5.48], [6.71, 8.19, 7.26], [8.09, 9.0, 4.88], [5.01, 7.01, 9.04], [7.84, 1.82, 4.45], [1.69, 4.36, 7.0], [2.69, 5.88, 1.81], [4.56, 4.98, 0.08], [0.11, 0.99, 3.05], [6.07, 7.93, 2.56], [9.73, 10.33, 9.54]]}}, "density": {"method": "The volume that VASP's r²SCAN+rVV10 gave after the learned potential's quench.", "known_error": "It was 4% from the measured density (root mean square) in 45 oxide glasses and dense films.", "g_per_cm3": 7.23}, "thermal_conductivity": {"method": "Calculated by the harmonic theory of Allen and Feldman, in r²SCAN+rVV10 without spin, by our plane-wave PAW DFT code. That relaxed the cell's atoms again at its volume, to 0.003 eV/Å, and found its force constants by perturbation theory, at 500 eV and Γ. They were interpolated to 4×4×4 wavevectors, with the long-ranged forces of the Born charges. A mode's diffusivity sums its couplings to the others by the heat flux, and we gave that sum's delta function a Gaussian's standard deviation of 1.3 meV, which is four spacings of the lower half of the modes. The modes have Bose–Einstein statistics, and the structure is frozen at every temperature. Anharmonicity, the long free paths of sound waves, any electrons' heat and a film's interfaces are left out.", "known_error": "It usually reads low, and it failed its check on films. For about 55 bulk oxide glasses at room temperature, it gave a median 0.8 of the measured value, and 0.65 to 1.1 for eight in ten. About a quarter of those were measured as diffusivities, which we multiplied by our own heat capacities. For 19 oxide and nitride films the median was 0.8 too, but that range was 0.5 to 1.6, and it predicted the changes between one laboratory's films no better than assuming none. In–Zn and In–Ga–Zn oxides read 0.45 to 0.75, and no oxide of Hf or Zr could be checked. Other temperatures are nearly unchecked, and the cold values can be much lower still, as Si₃N₄'s was at 100 K.", "at_300_k_w_per_m_k": 0.885, "along_x_y_and_z_at_300_k_w_per_m_k": [0.854, 0.857, 0.944], "by_temperature_w_per_m_k": {"100 K": 0.381, "150 K": 0.556, "200 K": 0.697, "250 K": 0.805, "300 K": 0.885, "400 K": 0.988, "500 K": 1.05, "600 K": 1.08}}, "dielectric_response": {"method": "Perturbation theory in r²SCAN+rVV10 by our DFT code, on a shifted 2×2×2 mesh, with the ions' part from the harmonic modes at Γ. One soft mode can dominate that part in a cell.", "known_error": "These weren't themselves checked against measurements. In 356 oxide cells both constants were a median 2% above those of a method in VASP, whose static constant erred by about 25% against measured oxides. That one was 1.6 to 1.8 times too high for five of nine films with much La or Zr, and only 0.4 to 0.6 of the four highest measured constants, those of Nb₂O₅, SrTa₂O₆, LaLuO₃ and a bismuth borate.", "electronic_dielectric_constant": 3.8, "static_dielectric_constant": 15.1, "mean_born_charges_e": {"Al": 3.0, "Hf": 4.8, "O": -2.25}}, "run_times": ["r²SCAN+rVV10 relaxation, perturbation theory with a field and Allen–Feldman sums in our DFT code (100 atoms): 643 s on 16 vCPUs (AMD EPYC)."]}